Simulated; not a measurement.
{"formula": "Ca4Mn3O3(BO3)3(CO3)", "space_group": "P6_3", "property": "Bader charges", "method": {"name": "r²SCAN+U (U = 1.7 eV on Mn), with Bader's analysis of the density", "program": "our DFT code", "known_error": "In our tests on over 100 crystals, our DFT code's and VASP's mean charges of an element differed by 0.01 e in the median, and by about 0.3 e at most, in perchlorates, where our DFT code's match a calculation with all the electrons."}, "notes": ["Sites are numbered by element in the order of the structure's list, and are given only where an element's atoms differ by 0.05 e or more.", "A Bader charge is not an oxidation state: in a salt it's usually smaller, and in an alloy it also counts how the atoms share the space.", "Our own script averages the atoms' charges, and gives any maximum of the density on a bond between two like atoms of a non-metal or metalloid to those atoms.", "The remaining notes are on the crystal's structure and ground state.", "In our tests on oxides, the gap in r²SCAN with a U missed measured ones by 0.5 eV on average, and was about as often too wide as too narrow.", "r²SCAN+U can choose the wrong magnetic order, or give one to a crystal that really has none."], "structure": {"cell": {"a": 10.61, "c": 5.897}, "sites": [["Ca", "2b", "1/3", "2/3", 0], ["Ca", "6c", 0.132, 0.3017, 0.0039], ["Mn", "6c", 0.0007, 0.5003, 0.7529], ["B", "6c", 0.2175, 0.4482, 0.5029], ["C", "2a", 0, 0, 0.1851], ["O", "6c", 0.0521, 0.1386, 0.6812], ["O", "6c", 0.0835, 0.6848, 0.5006], ["O", "6c", 0.0935, 0.6206, 0.0035], ["O", "6c", 0.1675, 0.4697, 0.2976], ["O", "6c", 0.1711, 0.4737, 0.7083]], "relaxed_in": "r²SCAN+U (U = 1.7 eV on Mn)", "starting_structure": "a calculated one from the Materials Project"}, "values": {"mean_charges_e": {"Ca": 1.64, "Mn": 1.84, "B": 2.41, "C": 2.33, "O": -1.44}, "charges_of_unlike_sites_e": {"O1": -1.35, "O2": -1.57, "O3": -1.26, "O4": -1.52, "O5": -1.52}, "mean_basin_volumes_Å3": {"Ca": 12.0, "Mn": 7.8, "B": 1.6, "C": 2.9, "O": 13.9}}, "ground_state": {"method": "r²SCAN+U", "program": "our DFT code", "energy_above_hull_meV_per_atom": 0, "magnetic_order": "ferromagnetic"}, "run_times": {"this_property": ["Our DFT code, r²SCAN+U single point with Bader charges (52 atoms, 112 k-points, spin-polarised): 4.7 min on 16 vCPUs (Intel Xeon)."]}}